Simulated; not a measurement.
{"formula": "Rb3K3ZnF8", "space_group": "R-3m", "property": "spin–orbit splittings at the band edges", "method": {"name": "r²SCAN with spin–orbit coupling", "program": "dft", "known_error": "In our tests on 11 semiconductors with no atom heavier than tellurium, r²SCAN's split-off energies were typically 5% under the measured ones (in Carrier and Wei, arXiv:cond-mat/0403409), while its gaps are usually too narrow, and its spin splittings have had only one test against measurement (Sakano et al., arXiv:1205.3005)."}, "notes": ["The bands, and so the gap, were made self-consistent with spin–orbit coupling, with no atom moved.", "The crystal has an inversion, which with time reversal keeps every level twofold, so no band's spins are split.", "Coordinates of k are in the reciprocal axes of the conventional cell.", "The remaining notes are on the crystal's structure and ground state.", "The gap of a halide in r²SCAN is typically 25 to 35% too narrow, by our tests."], "values": {"r²SCAN_gap_without_the_coupling_eV": 5.02, "r²SCAN_gap_with_the_coupling_eV": 5.01, "valence_top_at": "zone-boundary point k = (0, 0, 1.5)", "conduction_bottom_at": "Γ", "valence_spin_splitting_meV": 0, "valence_spin_splitting_coefficient_α_eV_Å": 0, "conduction_spin_splitting_meV": 0, "conduction_spin_splitting_coefficient_α_eV_Å": 0}, "structure": {"cell": {"a": 7.464, "c": 18.934}, "sites": [["Rb", "9d", 0.5, 0, 0.5], ["K", "9e", 0.5, 0, 0], ["Zn", "3a", 0, 0, 0], ["F", "6c", 0, 0, 0.2557], ["F", "18h", 0.1325, 0.8675, 0.0625]], "relaxed_in": "r²SCAN", "starting_structure": "a calculated one from the Alexandria database"}, "ground_state": {"method": "r²SCAN", "program": "dft", "energy_above_hull_meV_per_atom": 42, "magnetic_order": "none"}, "notes_on_the_results": {"notes": ["Without the coupling, neither edge is a threefold level that lies clear of the other bands, so no split-off energy is given."]}, "run_times": {"this_property": ["r²SCAN+SOC single point with band energies (15 atoms, 3×3×3 k-mesh, with a search for the band edges over many further k-points): 19 s on 16 vCPUs (Intel Xeon)."]}}